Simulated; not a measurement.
{"molecule": "Co(EtCp)", "what": "How (ethylcyclopentadienyl)cobalt ionises, takes up an electron and breaks into ions, in the gas", "formula": "C7H9Co", "ligands": {"EtCp": "ethylcyclopentadienyl"}, "about": "Each species is calculated as one molecule in vacuum, in its lowest form found. Molecules are chosen to fill series, and some have never been made.", "series": ["The ions of M(EtCp), in the gas", "The ions of CoX, in the gas", "Ions by the loss of EtCp from M(EtCp), in the gas", "Ions by the loss of X from CoX, in the gas"], "method": {"program": "PySCF 2.15.1, with density fitting. Our own code converges most of its orbitals, by direct minimisation, moves the atoms, and does some of its sums in a faster order.", "structures": "Relaxed in ωB97X-D3(BJ) and def2-TZVP (def2-SVP on C and H past 12 atoms), with core potentials beyond Kr, and with diffuse s and p functions for an anion. Differences of its forces gave the harmonic vibrations. Hirshfeld's charges and spins rest on spherical, spin-restricted Hartree–Fock atoms in their ground configurations, with fractional fillings.", "search": "A neutral's shapes, conformers and spins were searched with the learned potential OrbMol-v2, and then with DFT. Each ion was relaxed in its likely spins, first in def2-SVP, from the neutral's structure, from forms that the potential proposed and, with up to 8 atoms, from stretched and bent ones. It's the lowest form that any start reached, even if its bonds changed. Other isomers weren't searched for, and may lie lower.", "energies": "Differences of single points on those structures, with all electrons and scalar relativity (X2C), in x2c-TZVPPall with diffuse s, p and d functions (on H, x2c-TZVPall with a diffuse s). Each electronic state is the lowest found in ωB97X-D3(BJ), and the other methods start from it. Open shells are unrestricted, and so is a singlet where that was found to lower it. The main method is ωB97M-V, whose VV10 term is added after convergence, and B2GP-PLYP is a double hybrid. Each species has the spin that is lowest in ωB97M-V, unless all three other functionals put another lower. PBE0, and r²SCAN more so, tend to spread a hole or an extra electron too widely, which makes such ions too stable. An anion counts only if it holds its electron, in ωB97M-V and at its own structure, since the energy of one that doesn't depends on the basis.", "CCSD(T)": "On BHandHLYP's determinant of the same state, in x2c-QZVPPall with diffuse s to f functions (on H, x2c-TZVPPall with diffuse s and p). The empty orbitals are cut to the natural ones with fillings over about 10⁻⁴, and MP2 adds the rest. The valence is correlated, with the outer core of groups 1 to 12 and the filled d shell of groups 13 and 14. It isn't extrapolated to a complete basis.", "shared_terms": "Every method's value includes the same spin–orbit shift, from two-component X2C with Boettger's screening, in a split-valence basis, with 30% exact and 70% non-collinear Slater exchange, whose spin part is scaled where a transition metal's spin would otherwise change. In tests that scaling itself lowered a state by up to 0.14 eV (2% of an ionisation energy), and which states had it isn't recorded. The shift can also miss much of a degenerate level's lowering, which matters most in small radicals of heavy metals. Adiabatic values and thresholds are for 0 K, with the same unscaled zero-point energies. Vertical ones have none. An affinity is positive where the anion lies below the neutral.", "neutrals_whose_search_was_refined_in_PBE0-D3(BJ)_in_dft": ["Co(EtCp)", "EtCp"]}, "checks_against_measurements": ["On 24 measured vertical ionisation energies of transition metals' compounds (d⁰ and d¹⁰ halides and oxides, metallocenes and two carbonyls), ωB97M-V is off by a mean of 0.22 eV (2.3%), which passes the limit of 5% that was set beforehand, as do its trends. Its mean signed error is -0.7%, and its largest is 0.64 eV. Its differences between related molecules are 32% off, and 27 of the 30 that are clearly not zero have the right sign. The other methods' mean errors are PBE0-D3(BJ) 3.5% on 24, r²SCAN-D4 4.2% on 24, B2GP-PLYP-D3(BJ) 4.2% on 24, CCSD(T) 1.6% on 16.", "On 23 measured adiabatic ionisation energies of transition metals' compounds (small oxides, carbonyls, Cp compounds and three monofluorides), ωB97M-V is off by a mean of 0.22 eV (2.9%), which passes the limit of 5% that was set beforehand, as do its trends. Its mean signed error is -1.8%, and its largest is 0.68 eV. Its differences between related molecules are 16% off, and 37 of the 38 that are clearly not zero have the right sign. The other methods' mean errors are PBE0-D3(BJ) 2.4% on 23, r²SCAN-D4 2.7% on 23, B2GP-PLYP-D3(BJ) 7.1% on 23, CCSD(T) 1.7% on 14.", "On 36 measured adiabatic electron affinities of transition metals' compounds (mostly oxides and carbonyls, with only two halides), ωB97M-V is off by a mean of 0.20 eV (9.8%), which passes the limit of 12% that was set beforehand, as do its trends. It had no case like this one, so this counts as unchecked.", "On 14 measured vertical detachment energies (two thirds of them of metal halides' closed-shell anions), ωB97M-V is off by a mean of 0.13 eV (2.7%), but that is too few to judge. It gave no value for 1 more. Its mean signed error is -2.0%, and its largest is 0.22 eV. Its differences between related molecules are 17% off, and 5 of the 5 that are clearly not zero have the right sign. The other methods' mean errors are PBE0-D3(BJ) 11.1% on 14, r²SCAN-D4 15.0% on 14, B2GP-PLYP-D3(BJ) 5.4% on 14, CCSD(T) 1.2% on 14.", "On 16 measured thresholds of dissociative ionisation (of halomethanes, three hydrides and three carbonyls), ωB97M-V is off by a mean of 0.25 eV (2.1%), which passes the limit of 3% that was set beforehand, as do its trends. It had no case like this one, so this counts as unchecked.", "Vertical affinities and the other thresholds have no check of their own."], "check_of_the_search": "120 of these molecules, of up to 25 atoms, were drawn at random and calculated again from other starts, with twice the search. Of 63 main-group ones, 59 kept their ionisation energies and adiabatic affinity within 0.05 eV (about 0.5% of an ionisation energy), and in 1 a value changed by over 0.2 eV or only one search found the ion. Of 57 with a transition metal, 54 kept their ionisation energies and adiabatic affinity within 0.05 eV (about 0.5% of an ionisation energy), and in none a value changed by over 0.2 eV or only one search found the ion.", "check_in_a_second_code": "Psi4 1.11 repeated ωB97M-V's single points for 56 small molecules drawn at random, from its own first guess and with no search for the electronic state. Of 99 adiabatic ionisation energies and affinities, 88 agree within 0.02 eV (about 0.2% of an ionisation energy, or 1% of an affinity), and 9 differ by over 0.1 eV. In 8 of those Psi4's total energies are the higher, as they would be if it stopped in a higher state. The median difference is 0.3 meV. ", "doubts": ["Some of these results are doubtful; see the notes after them."], "ionisation": {"vertical_ionisation_energy": {"eV": {"ωB97M-V": 6.53, "PBE0-D3(BJ)": 6.41, "r²SCAN-D4": 6.49, "B2GP-PLYP-D3(BJ)": 6.85, "CCSD(T)": 6.61}, "agreement": "They agree on its sign, and span 0.44 eV (7% of ωB97M-V's).", "of_which_eV": {"spin–orbit": 0.0}}, "adiabatic_ionisation_energy": {"eV": {"ωB97M-V": 6.5, "PBE0-D3(BJ)": 6.4, "r²SCAN-D4": 6.44, "B2GP-PLYP-D3(BJ)": 6.85, "CCSD(T)": 6.59}, "agreement": "They agree on its sign, and span 0.45 eV (7% of ωB97M-V's).", "of_which_eV": {"zero-point": 0.01, "spin–orbit": 0.0}}, "the_ion's_relaxation_from_the_neutral's_structure_in_ωB97M-V_eV": -0.04, "the_orbital_that_is_emptied_in_ωB97M-V": {"percent_on": {"Co 3d": 92, "C 2p": 6}, "rms_radius_Å": 1.0, "without_that_electron_it_is_a": "quartet"}}, "attachment": {"vertical_electron_affinity": {"eV": {"ωB97M-V": 0.56, "PBE0-D3(BJ)": 0.75, "r²SCAN-D4": 0.97, "B2GP-PLYP-D3(BJ)": 0.74, "CCSD(T)": 0.87}, "agreement": "They agree on its sign, and span 0.41 eV (73% of ωB97M-V's).", "of_which_eV": {"spin–orbit": 0.0}}, "adiabatic_electron_affinity": {"eV": {"ωB97M-V": 0.66, "PBE0-D3(BJ)": 0.8, "r²SCAN-D4": 0.99, "B2GP-PLYP-D3(BJ)": 0.78, "CCSD(T)": 0.84}, "agreement": "They agree on its sign, and span 0.33 eV (50% of ωB97M-V's).", "of_which_eV": {"zero-point": 0.04, "spin–orbit": 0.0}}, "anion's_vertical_detachment_energy": {"eV": {"ωB97M-V": 0.67, "PBE0-D3(BJ)": 0.86, "r²SCAN-D4": 1.1, "B2GP-PLYP-D3(BJ)": 0.83, "CCSD(T)": 0.96}, "agreement": "They agree on its sign, and span 0.43 eV (64% of ωB97M-V's).", "of_which_eV": {"spin–orbit": -0.01}}, "the_ion's_relaxation_from_the_neutral's_structure_in_ωB97M-V_eV": -0.05, "the_extra_electron's_orbital_in_the_relaxed_anion_in_ωB97M-V": {"percent_on": {"Co 4s": 72, "beyond the free atoms' filled and partly filled shells": 24}, "rms_radius_Å": 2.4, "without_that_electron_it_is_a": "triplet"}}, "breaking": {"a_threshold_is": "The least energy that an electron has to bring, for two parts at rest in their lowest forms. An ion can appear later than that, since no barrier or rate of breaking is calculated, and attachment happens only at the molecule's resonances, which aren't calculated either. A negative threshold means that the step gives out energy. To break a bond into neutrals or an ion pair, an electron usually has to excite the molecule first, which can take several eV more than the energy given. Only the breaks that are listed were calculated, and another, such as one within a ligand or the loss of H2 or HX, may need less.", "breaks": [{"parts": [{"species": "Co", "name": "cobalt atom", "spins": {"Co": "quartet", "Co⁺": "triplet", "Co⁻": "triplet"}, "in_ωB97M-V_eV": {"adiabatic ionisation energy": 7.25, "adiabatic electron affinity": 1.0}}, {"species": "EtCp", "name": "ethylcyclopentadienyl radical", "spins": {"EtCp": "doublet", "EtCp⁺": "triplet", "EtCp⁻": "singlet"}, "in_ωB97M-V_eV": {"adiabatic ionisation energy": 7.92, "adiabatic electron affinity": 1.67}}], "thresholds": [{"bond dissociation energy at 0 K": "Co(EtCp) → Co + EtCp", "eV": {"ωB97M-V": 2.95, "PBE0-D3(BJ)": 2.69, "r²SCAN-D4": 2.74, "B2GP-PLYP-D3(BJ)": 2.87, "CCSD(T)": 3.37}, "agreement": "They agree on its sign, and span 0.68 eV (23% of ωB97M-V's).", "of_which_eV": {"zero-point": -0.09, "spin–orbit": 0.0}}, {"dissociative ionisation": "e⁻ + Co(EtCp) → Co⁺ + EtCp + 2 e⁻", "eV": {"ωB97M-V": 10.2, "PBE0-D3(BJ)": 10.31, "r²SCAN-D4": 10.72, "B2GP-PLYP-D3(BJ)": 10.29, "CCSD(T)": 10.76}, "agreement": "They agree on its sign, and span 0.56 eV (5% of ωB97M-V's).", "of_which_eV": {"zero-point": -0.09, "spin–orbit": -0.06}, "dissociation_energy_of_Co(EtCp)⁺_into_these_in_ωB97M-V_eV": 3.69}, {"dissociative ionisation": "e⁻ + Co(EtCp) → Co + EtCp⁺ + 2 e⁻", "eV": {"ωB97M-V": 10.87, "PBE0-D3(BJ)": 10.51, "r²SCAN-D4": 10.5, "B2GP-PLYP-D3(BJ)": 10.68, "CCSD(T)": 11.38}, "agreement": "They agree on its sign, and span 0.88 eV (8% of ωB97M-V's).", "of_which_eV": {"zero-point": -0.06, "spin–orbit": 0.0}, "dissociation_energy_of_Co(EtCp)⁺_into_these_in_ωB97M-V_eV": 4.37}, {"dissociative attachment": "e⁻ + Co(EtCp) → Co⁻ + EtCp", "eV": {"ωB97M-V": 1.95, "PBE0-D3(BJ)": 1.82, "r²SCAN-D4": 1.83, "B2GP-PLYP-D3(BJ)": 2.01, "CCSD(T)": 2.3}, "agreement": "They agree on its sign, and span 0.48 eV (25% of ωB97M-V's).", "of_which_eV": {"zero-point": -0.09, "spin–orbit": 0.0}, "dissociation_energy_of_Co(EtCp)⁻_into_these_in_ωB97M-V_eV": 2.6}, {"dissociative attachment": "e⁻ + Co(EtCp) → Co + EtCp⁻", "eV": {"ωB97M-V": 1.28, "PBE0-D3(BJ)": 1.08, "r²SCAN-D4": 1.17, "B2GP-PLYP-D3(BJ)": 1.14, "CCSD(T)": 1.64}, "agreement": "They agree on its sign, and span 0.56 eV (44% of ωB97M-V's).", "of_which_eV": {"zero-point": -0.11, "spin–orbit": 0.0}, "dissociation_energy_of_Co(EtCp)⁻_into_these_in_ωB97M-V_eV": 1.94}, {"ion pair": "e⁻ + Co(EtCp) → Co⁺ + EtCp⁻ + e⁻", "eV": {"ωB97M-V": 8.53, "PBE0-D3(BJ)": 8.7, "r²SCAN-D4": 9.15, "B2GP-PLYP-D3(BJ)": 8.56, "CCSD(T)": 9.04}, "agreement": "They agree on its sign, and span 0.62 eV (7% of ωB97M-V's).", "of_which_eV": {"zero-point": -0.11, "spin–orbit": -0.06}}]}], "notes": ["In ωB97M-V the lowest dissociative ionisation here is e⁻ + Co(EtCp) → Co⁺ + EtCp + 2 e⁻, at 10.20 eV. Another is lower in r²SCAN-D4.", "In ωB97M-V the lowest dissociative attachment here is e⁻ + Co(EtCp) → Co + EtCp⁻, at 1.28 eV. It's the lowest in the other methods too."]}, "structures": [{"species": "Co(EtCp)", "spin": "triplet", "⟨S²⟩_in_ωB97M-V": 2.02, "spins_relaxed": ["singlet", "triplet", "quintet"], "in_ωB97X-D3(BJ)": {"parts": [{"part": "Co", "count": 1, "Hirshfeld_charge_e": 0.23, "Hirshfeld_spin": 1.88}, {"part": "EtCp", "count": 1, "distances_Å": {"Co–C": [2.116, 2.117, 2.118, 2.12, 2.121]}, "Hirshfeld_charge_e": -0.23, "Hirshfeld_spin": 0.12}], "zero_point_energy_eV": 3.813, "atoms_Å": "Co 0.000 0.000 0.000; C 0.810 -0.429 -1.908; C 1.852 -0.464 -0.922; C 2.752 -1.634 -0.613; C 2.000 -2.941 -0.356; C 1.921 0.832 -0.318; C 0.926 1.668 -0.928; C 0.243 0.888 -1.908; H 0.535 -1.244 -2.578; H 3.368 -1.382 0.267; H 3.459 -1.779 -1.449; H 2.692 -3.771 -0.144; H 1.321 -2.835 0.508; H 1.387 -3.228 -1.225; H 2.641 1.136 0.442; H 0.747 2.720 -0.707; H -0.555 1.240 -2.563"}}, {"species": "Co(EtCp)⁺", "spin": "quartet", "⟨S²⟩_in_ωB97M-V": 3.76, "spins_relaxed": ["doublet", "quartet", "sextet"], "electronic_energies_of_other_low_spins_over_this_one_eV": {"doublet": {"ωB97M-V": 0.31, "PBE0-D3(BJ)": 0.36, "r²SCAN-D4": 0.07, "B2GP-PLYP-D3(BJ)": 0.27, "note": "This is a mixture of spins (⟨S²⟩ is 1.05 in ωB97M-V), so the pure doublet's gap may differ much."}}, "starts_relaxed": {"by the learned potential": 40, "by DFT": 6}, "in_ωB97X-D3(BJ)": {"parts": [{"part": "Co", "count": 1, "Hirshfeld_charge_e": 0.6, "Hirshfeld_spin": 2.48}, {"part": "EtCp", "count": 1, "distances_Å": {"Co–C": [2.136, 2.146, 2.15, 2.169, 2.17]}, "Hirshfeld_charge_e": 0.4, "Hirshfeld_spin": 0.52}], "zero_point_energy_eV": 3.827, "atoms_Å": "Co 0.000 0.000 0.000; C 0.968 0.143 -1.937; C 1.965 0.032 -0.918; C 2.757 -1.208 -0.604; C 1.810 -2.227 0.052; C 1.810 1.151 -0.038; C 0.720 1.946 -0.506; C 0.198 1.318 -1.688; H 0.814 -0.560 -2.757; H 3.584 -0.959 0.076; H 3.199 -1.635 -1.517; H 2.339 -3.090 0.484; H 1.268 -1.767 0.917; H 1.075 -2.621 -0.669; H 2.424 1.356 0.841; H 0.373 2.884 -0.071; H -0.622 1.691 -2.303"}}, {"species": "Co(EtCp)⁻", "spin": "quartet", "⟨S²⟩_in_ωB97M-V": 3.77, "spins_relaxed": ["doublet", "quartet"], "electronic_energies_of_other_low_spins_over_this_one_eV": {"doublet": {"ωB97M-V": 0.16, "PBE0-D3(BJ)": 0.28, "r²SCAN-D4": 0.35, "B2GP-PLYP-D3(BJ)": 0.28, "note": "This is a mixture of spins (⟨S²⟩ is 1.77 in ωB97M-V), so the pure doublet's gap may differ much."}}, "starts_relaxed": {"by the learned potential": 22, "by DFT": 4}, "in_ωB97X-D3(BJ)": {"parts": [{"part": "Co", "count": 1, "Hirshfeld_charge_e": -0.37, "Hirshfeld_spin": 2.77}, {"part": "EtCp", "count": 1, "distances_Å": {"Co–C": [2.206, 2.21, 2.213, 2.214, 2.217]}, "Hirshfeld_charge_e": -0.63, "Hirshfeld_spin": 0.23}], "zero_point_energy_eV": 3.769, "atoms_Å": "Co 0.000 0.000 0.000; C 0.784 -0.556 -1.993; C 1.858 -0.555 -1.051; C 2.756 -1.716 -0.700; C 2.038 -3.065 -0.640; C 1.995 0.775 -0.550; C 1.001 1.593 -1.173; C 0.253 0.771 -2.060; H 0.433 -1.413 -2.570; H 3.225 -1.510 0.278; H 3.587 -1.780 -1.430; H 2.727 -3.877 -0.351; H 1.210 -3.024 0.086; H 1.603 -3.328 -1.619; H 2.741 1.103 0.177; H 0.839 2.657 -0.994; H -0.583 1.094 -2.682"}}], "notes_on_the_results": {"doubts": ["ωB97M-V is 0.57 eV from CCSD(T) for e⁻ + Co(EtCp) → Co⁺ + EtCp + 2 e⁻ (and over 0.35 eV for 5 more thresholds), so the main value is unsure.", "CCSD(T) is unsure, since its triples move it by 0.66 eV for e⁻ + Co(EtCp) → Co⁺ + EtCp + 2 e⁻.", "The methods disagree on the spin of EtCp⁺: the singlet is lower in ωB97M-V, by up to 0.08 eV. The relaxed EtCp⁺ is taken as the triplet in every method."]}, "run_times": ["ωB97X-D3(BJ) relaxations of a neutral species, with its vibrations, and its single points in four functionals and with spin–orbit coupling, and its ions at that structure, its Hartree–Fock orbitals and its dipole in small fields, in PySCF, 2 runs (16 to 17 atoms): 939 to 2,088 s each on 8 vCPUs (AMD EPYC).", "CCSD(T) in a quadruple-zeta basis, in PySCF, 6 runs (17 atoms): 6,429 to 15,306 s each on 32 vCPUs (AMD EPYC, Intel Xeon).", "search over the ions' shapes, conformers and spins, with the learned potential OrbMol-v2, 2 runs (16 to 17 atoms): 84 to 136 s each on 4 vCPUs (AMD EPYC).", "ωB97X-D3(BJ) relaxations of a cation, with its vibrations, and its single points in four functionals and with spin–orbit coupling, in PySCF, 2 runs (16 to 17 atoms): 622 to 1,687 s each on 8 vCPUs (AMD EPYC).", "ωB97X-D3(BJ) relaxations of an anion, with its vibrations, and its single points in four functionals and with spin–orbit coupling, in PySCF, 2 runs (16 to 17 atoms): 391 to 2,461 s each on 8 vCPUs (AMD EPYC, Intel Xeon).", "ωB97X-D3(BJ) relaxations of a neutral species, with its vibrations, and its single points in four functionals and with spin–orbit coupling, and its ions at that structure, its Hartree–Fock orbitals and its dipole in small fields, in PySCF (1 atoms): 77 s on 4 vCPUs (AMD EPYC).", "CCSD(T) in a quadruple-zeta basis, in PySCF, 3 runs (1 atoms): 13 to 25 s each on 4 vCPUs (AMD EPYC).", "ωB97X-D3(BJ) relaxations of a cation, with its vibrations, and its single points in four functionals and with spin–orbit coupling, in PySCF (1 atoms): 26 s on 4 vCPUs (AMD EPYC).", "ωB97X-D3(BJ) relaxations of an anion, with its vibrations, and its single points in four functionals and with spin–orbit coupling, in PySCF (1 atoms): 38 s on 4 vCPUs (AMD EPYC).", "CCSD(T) in a quadruple-zeta basis, in PySCF, 6 runs (16 atoms): 254 to 2,076 s each on 16 vCPUs (AMD EPYC, Intel Xeon)."]}